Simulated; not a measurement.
{"formula": "Ni4Zn3Sn", "space_group": "I4/mmm", "property": "Mössbauer parameters", "of": {"nucleus": "119Sn"}, "method": {"name": "r²SCAN", "program": "dft", "known_error": "In our tests its isomer shifts missed 27 measured ones by 0.12 mm/s on average, and its splittings were typically a quarter off, and too large for tin(II)."}, "notes": ["The parameters are for atoms at rest. Velocities are for the γ ray of 23.87 keV. The splitting has the sign of eQVzz, for the excited level's tabulated quadrupole moment Q of −132 mb (Stone, IAEA, INDC(NDS)-0833, 2021).", "The isomer shift is against CaSnO₃ or SnO₂, from the density at the nucleus by a straight line that is fitted to the measured shifts of 27 sites. How well it ranks similar crystals hasn't been tested.", "Spin–orbit coupling is left out, which can move the gradients at and beside Sn. In our tests it moved some heavy elements' by next to nothing, and Bi's in Bi₂Se₃ by over half."], "values": {"sites": {"Sn": {"isomer_shift_mm_per_s": 1.31, "quadrupole_splitting_mm_per_s": 0.34, "Vzz_1e21_V_per_m2": -4.05, "asymmetry": 0, "Vzz_axis": "along c"}}}, "structure": {"cell": {"a": 3.985, "c": 12.6}, "sites": [["Ni", "8g", 0, 0.5, 0.1318], ["Zn", "2a", 0, 0, 0], ["Zn", "4e", 0, 0, 0.2474], ["Sn", "2b", 0, 0, 0.5]], "relaxed_in": "r²SCAN", "starting_structure": "a calculated one from the Alexandria database"}, "ground_state": {"method": "r²SCAN", "program": "dft", "energy_above_hull_meV_per_atom": 53, "magnetic_order": "none"}, "notes_on_the_results": {"notes": ["By Löwdin's projections, Sn's valence shell holds 1.50 s and 3.51 p electrons, of which the p orbital along the axis of Vzz holds 1.17 electrons, and the two across it 1.17 each on average. These counts move charge from anions to cations, so they compare only between sites with like neighbours, and to about 0.03 electron. In our tests an imbalance of under 0.2 electron followed the gradient poorly. In a few test crystals an s electron was worth about +3.6 mm/s of shift, and a p electron −0.4."]}, "run_times": {"this_property": ["r²SCAN single point with electric field gradients (8 atoms, 3,969 k-points): 19 s on 16 vCPUs (AMD EPYC).", "r²SCAN single point with electric field gradients (8 atoms, 1,944 k-points): 30 s on 4 vCPUs (AMD EPYC).", "r²SCAN single point (8 atoms, 972 k-points): 22 s on 4 vCPUs (AMD EPYC).", "Together these used 8.5 vCPU-minutes."]}}